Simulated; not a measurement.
{"formula": "BaZn2P2", "space_group": "I4/mmm", "property": "Seebeck coefficient against doping and temperature", "of": {"carriers": "electrons"}, "method": {"name": "Boltzmann equation at a constant relaxation time, on HSE06's bands with spin–orbit coupling, as our own script fitted them to its levels and r²SCAN's", "program": "The DFT code and BoltzTraP2 26.3.1", "known_error": "In our tests on five undoped semimetals at 300 K, it had the wrong sign in two, and missed the measured coefficients by 8 to 79 μV/K, while it gave another, Fe₂VAl, a false gap of about 1 eV. In later tests with the DFT code on ScAs and WSi₂, whose bands overlap by over 1 eV, it had the right signs, and missed their small coefficients by up to 7 μV/K. In our tests on 16 doped crystals with gaps under 1 eV in r²SCAN, it missed 66 measured coefficients by 20 μV/K in the median, and nine in ten by under 70."}, "notes": ["BoltzTraP2 interpolated the bands from 177 k-points that symmetry leaves distinct, and misses further points near the edges by about 1 meV.", "The undoped values hang on the gap, and the coefficient above all on the assumption that electrons and holes have the same relaxation time. At 300 K they hold only for a perfect crystal, since a real one's defects can outnumber so few carriers.", "Each mass is that of one parabolic band with as many electrons and the same conductivity or Seebeck coefficient. Those are of the electrons alone, and count the undoped crystal's own among them.", "The values without an axis are for grains of all orientations side by side.", "While one sign of carrier conducts, the coefficient depends on how the relaxation time changes with energy, and not on its length. The second set of values has scattering in proportion to the density of states, which in doped crystals missed measurements by more, nearly always falling short, and sometimes had the wrong sign.", "The highest power factor is sought among the dopings of 10¹⁷ to 10²¹ per cm³ that give the coefficient the carriers' own sign, and leave the Fermi level within 0.5 eV of the gap.", "Doping only moves the Fermi level in the static crystal's bands, which is crude at 10²¹ per cm³. Phonon drag and polarons are left out, and whether the crystal can be so doped or so heated isn't calculated.", "The remaining notes are on the crystal's structure and ground state.", "A real form can lie above another if it is made at high pressure or temperature. DFT can also misrank two forms, as r²SCAN puts rutile above anatase, and hcp Co above bcc."], "caution": "Some of these results are doubtful; see the notes after them.", "structure": {"cell": {"a": 4.002, "c": 13.279}, "sites": [["Ba", "2a", 0, 0, 0], ["Zn", "4d", 0, 0.5, 0.25], ["P", "4e", 0, 0, 0.3586]], "relaxed_in": "r²SCAN", "starting_structure": "a measured one from the Crystallography Open Database"}, "values": {"net_doping_per_cm3": [1e+18, 1e+19, 1e+20, 1e+21], "seebeck_coefficient_microvolt_per_K": {"300 K": [-368, -180, -53, null], "600 K": [-443, -264, -101, null], "900 K": [-216, -304, -142, null]}, "seebeck_coefficient_with_scattering_by_density_of_states_microvolt_per_K": {"300 K": [-318, -139, -29, null], "600 K": [-398, -215, -61, null], "900 K": [-287, -256, -91, null]}, "seebeck_coefficient_by_axis_microvolt_per_K": {"a": {"300 K": [-367, -180, -52, null], "600 K": [-450, -263, -101, null], "900 K": [-313, -309, -141, null]}, "c": {"300 K": [-373, -186, -58, null], "600 K": [-367, -271, -108, null], "900 K": [198, -254, -148, null]}}, "conductivity_over_relaxation_time_1e18_per_ohm_m_s": {"300 K": [0.095, 0.94, 8.4, null], "600 K": [0.093, 0.89, 8.2, null], "900 K": [0.23, 0.88, 7.9, null]}, "conductivity_over_relaxation_time_by_axis_1e18_per_ohm_m_s": {"a": {"300 K": [0.13, 1.3, 12, null], "600 K": [0.13, 1.2, 11, null], "900 K": [0.28, 1.2, 11, null]}, "c": {"300 K": [0.022, 0.22, 2.2, null], "600 K": [0.025, 0.22, 2.2, null], "900 K": [0.13, 0.24, 2.2, null]}}, "undoped_seebeck_coefficient_microvolt_per_K": {"300 K": -151, "600 K": -128, "900 K": -107}, "undoped_seebeck_coefficient_with_scattering_by_density_of_states_microvolt_per_K": {"300 K": -326, "600 K": -264, "900 K": -239}, "undoped_seebeck_coefficient_by_axis_microvolt_per_K": {"a": {"300 K": -656, "600 K": -369, "900 K": -245}, "c": {"300 K": 816, "600 K": 441, "900 K": 302}}, "undoped_conductivity_over_relaxation_time_1e18_per_ohm_m_s": {"300 K": 4e-05, "600 K": 0.019, "900 K": 0.2}, "undoped_conductivity_over_relaxation_time_by_axis_1e18_per_ohm_m_s": {"a": {"300 K": 3.9e-05, "600 K": 0.02, "900 K": 0.23}, "c": {"300 K": 4.1e-05, "600 K": 0.017, "900 K": 0.15}}, "undoped_carriers_of_each_sign_per_cm3": {"300 K": 240000000000000.0, "600 K": 1.3e+17, "900 K": 1.5e+18}, "fermi_level_above_the_conduction_band_bottom_eV": {"300 K": [-0.04, 0.03, 0.19, null], "600 K": [-0.15, -0.02, 0.18, null], "900 K": [-0.21, -0.08, 0.16, null]}, "conductivity_mass_in_electron_masses": {"300 K": [0.3, 0.3, 0.33, null], "600 K": [0.31, 0.32, 0.34, null], "900 K": [0.33, 0.33, 0.36, null]}, "seebeck_mass_in_electron_masses": {"300 K": [0.38, 0.38, 0.39, null], "600 K": [0.38, 0.38, 0.39, null], "900 K": [0.39, 0.39, 0.4, null]}, "highest_power_factor_over_relaxation_time_1e10_W_per_m_K2_s": {"300 K": 3.2, "600 K": 8.7, "900 K": 16}, "doping_at_that_power_factor_per_cm3": {"300 K": 2e+19, "600 K": 6e+19, "900 K": 1e+20}, "seebeck_coefficient_at_that_power_factor_microvolt_per_K": {"300 K": -137, "600 K": -135, "900 K": -130}, "gap_of_these_bands_eV": 0.53}, "ground_state": {"method": "r²SCAN", "program": "dft", "energy_above_hull_meV_per_atom": 25, "magnetic_order": "none"}, "notes_on_the_results": {"notes": ["The bands are r²SCAN's, corrected by a fit to HSE06's own levels at 60 k-points. Near the edges the fit misses a point that is left out of it by about 2 meV, on average.", "The bands have a gap of 0.53 eV, against a gap of 0.13 eV in r²SCAN with spin–orbit coupling.", "Within 0.3 eV of their bottom, the conduction bands have minima at the zone-boundary point k = (0, 0, 1) (one valley). Here k is in the reciprocal axes of the conventional cell. Valleys with a barrier of under 15 meV between them count as one.", "The undoped crystal's own electrons and holes change the coefficient by 10 μV/K or more up to 10¹⁸ per cm³ at 600 K and up to 10¹⁹ at 900 K, and the second set's often at heavier doping and lower temperature too. Those values hang on the gap, and on giving electrons and holes the same relaxation time.", "A null Seebeck coefficient at one doping is where the Fermi level would lie over 0.5 eV beyond the gap, which wasn't calculated.", "The remaining notes are on the crystal's structure and ground state.", "The crystal lies 25 meV per atom above another structure of this formula, one built by analogy with a form of BaZn₂As₂, in space group Pnma.", "In r²SCAN, a gap as narrow as this crystal's is often half the real one, or less."]}, "run_times": {"this_property": ["r²SCAN+SOC single point with band energies, 5 runs (5 atoms, 147 k-points): from 7 s (bands at 3 k-points) to 21 s (bands at 48 k-points) on 4 vCPUs (AMD EPYC), summing to 57 s.", "r²SCAN+SOC single point with band energies, 2 runs (5 atoms, 147 k-points): 8 s (bands at 88 k-points) and 10 s (bands at 60 k-points) on 16 vCPUs (AMD EPYC).", "Gaussian-process model of a hybrid's correction to the bands, 3 runs: 1 to 2 s each on 4 vCPUs (Intel Xeon), summing to 4 s.", "HSE06+SOC single point with band energies, 2 runs (5 atoms, 75 k-points, light settings): 44 s (bands at 20 k-points) and 60 s (bands at 28 k-points) on 16 vCPUs (AMD EPYC).", "BoltzTraP2, band interpolation and Boltzmann transport (5 atoms, 5 bands, 177 irreducible k-points): 12 s on 4 vCPUs (AMD EPYC).", "BoltzTraP2, band interpolation and search for valleys (5 atoms, 5 bands, 177 irreducible k-points): 13 s on 4 vCPUs (AMD EPYC).", "Together these used 38 vCPU-minutes."]}}